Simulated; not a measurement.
{"formula": "Ba4N2IBr", "space_group": "R-3m", "property": "effective masses", "method": {"name": "r²SCAN+rVV10 without spin–orbit coupling or phonons, as the bare bands' conductivity masses, averaged over each edge's carriers at 300 K", "program": "The DFT code and BoltzTraP2 26.3.1", "known_error": "In our tests against HSE06 with spin–orbit coupling, r²SCAN's mean masses were 8% off for the electrons of 12 semiconductors and 13% off for the holes of nine, which were mostly too light."}, "notes": ["A carrier's mass is the harmonic mean over directions.", "The distance to the next band is the least at one k-point, among the states within 0.1 eV of the edge.", "Coordinates of k are in the reciprocal axes of the conventional cell.", "The remaining notes are on the crystal's structure and ground state.", "The gap in r²SCAN+rVV10 is typically 20 to 30% too narrow, by our tests."], "values": {"electron_mass_mₑ": 0.57, "electron_masses_by_direction_mₑ": {"in the ab plane": 0.52, "along c": 0.73}, "electron_density_of_states_mass_mₑ": 1.4, "effective_density_of_conduction_states_at_300_K_per_cm3": 4e+19, "conduction_bottom_at": "zone-boundary point k = (0, 0.5, 1)", "distance_to_the_next_conduction_band_eV": 0.22, "hole_mass_mₑ": 2.0, "hole_masses_by_direction_mₑ": {"in the ab plane": 1.7, "along c": 3.1}, "hole_density_of_states_mass_mₑ": 4.8, "effective_density_of_valence_states_at_300_K_per_cm3": 2.6e+20, "valence_top_at": "zone-boundary point k = (0, 0.5, 1)", "distance_to_the_next_valence_band_eV": 0.01}, "structure": {"cell": {"a": 4.144, "c": 48.453}, "sites": [["Ba", "6c", 0, 0, 0.1159], ["Ba", "6c", 0, 0, 0.3893], ["N", "6c", 0, 0, 0.2473], ["I", "3a", 0, 0, 0], ["Br", "3b", 0, 0, 0.5]], "relaxed_in": "r²SCAN+rVV10", "starting_structure": "a calculated one, made by putting other elements into a structure from the Materials Project or the Crystallography Open Database and relaxing it with the learned potential PET-OMat"}, "ground_state": {"method": "r²SCAN+rVV10", "program": "dft", "energy_above_hull_meV_per_atom": 1, "magnetic_order": "none"}, "run_times": {"this_property": ["r²SCAN+rVV10 single point with band energies (8 atoms, 49 k-points, bands at 28 k-points): 10 s on 4 vCPUs (AMD EPYC).", "r²SCAN+rVV10 single point with band energies, 5 runs (8 atoms, 49 k-points): from 6 s (bands at 172 k-points) to 13 s (bands at 320 k-points) on 16 vCPUs (AMD EPYC), summing to 48 s.", "BoltzTraP2, band interpolation and Boltzmann transport (8 atoms, 8 bands, 551 irreducible k-points): 14 s on 4 vCPUs (Intel Xeon).", "Together these used 14 vCPU-minutes."]}}